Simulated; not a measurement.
{"formula": "Ba4Fe3Se10", "space_group": "P2_1/c", "property": "surface energy and band edges", "of": {"face": "(0 0 1)", "termination": "Se, with Ba at 0.39 Å beneath it as cut"}, "method": {"name": "r²SCAN+rVV10 on a slab, with HSE06 for the band edges that are marked so", "program": "dft", "known_error": "Magnets with a gap are untested, and on ten faces of other crystals ionisation energies were on average 0.8 eV too low in r²SCAN and 0.4 eV off in HSE06, and up to 1.7 and 1.1 too low."}, "notes": ["The slab was started in the crystal's magnetic order, and no other was tried at the face.", "The moments are sizes, for each element's outermost atoms, however deep those lie. Each is within a sphere whose radius is about 0.4 of its atom's shortest bond, so a change in that bond at the face changes the value by that alone.", "The cut breaks 15.5 Ba–Se (3.25 to 3.41 Å) bonds per nm², for the two new faces together.", "The slab's atoms weren't shaken in DFT, so any distortion that orders the orbitals at the face may have been missed. In our tests with a U on six faces whose ions have a choice of orbitals, shaking lowered two surface energies, by 12 and 23%.", "The slab is bare and stoichiometric. A learned potential (PET-OMat) chose its cut and starting positions, from which r²SCAN+rVV10 relaxed it, with its middle held. A reconstruction may have been missed.", "The remaining notes are on the crystal's structure and ground state.", "r²SCAN's large moments can open a gap in a chalcogenide or pnictide of Fe, Co or Ni that is really a metal, as FeSe is, though a real gap may also be over twice as wide.", "r²SCAN+rVV10 can choose the wrong magnetic order, or give one to a crystal that really has none."], "values": {"surface_energy_J_per_m2": 0.58, "ionisation_energy_eV": 3.59, "electron_affinity_eV": 3.06, "ionisation_energy_hse06_eV": 4.01, "electron_affinity_hse06_eV": 2.62, "gap_at_face_eV": 0.53, "tensile_surface_stress_averaged_over_directions_N_per_m": 0.5, "outer_atoms_move_out_from_slab_middle_A": {"Se": -0.08}, "moment_within_spheres_of_topmost_atoms_μB": {"Fe": 3.53}, "their_moment_within_spheres_in_the_crystal_μB": {"Fe": 3.51}}, "structure": {"cell": {"a": 8.833, "b": 8.793, "c": 12.663, "beta": 112.69}, "sites": [["Ba", "4e", 0.0605, 0.1222, 0.3341], ["Ba", "4e", 0.4695, 0.1543, 0.1537], ["Fe", "2a", 0, 0, 0], ["Fe", "4e", 0.223, 0.7117, 0.5262], ["Se", "4e", 0.0641, 0.222, 0.5889], ["Se", "4e", 0.2174, 0.6065, 0.6993], ["Se", "4e", 0.2255, 0.0109, 0.9081], ["Se", "4e", 0.3243, 0.5219, 0.089], ["Se", "4e", 0.4758, 0.2204, 0.4078]], "relaxed_in": "r²SCAN+rVV10", "starting_structure": "a calculated one from the Materials Project", "slab": {"atoms": 136, "thickness_A": 23.4, "surface_cell": {"a": 12.47, "b": 12.46, "gamma": 90.3}}}, "ground_state": {"method": "r²SCAN+rVV10", "program": "dft", "energy_above_hull_meV_per_atom": 0, "magnetic_order": "antiferromagnetic"}, "run_times": {"this_property": ["The learned potential PET-OMat, first guess at the structure, which DFT may not use (68 atoms): 9 s on 4 vCPUs (Intel Xeon).", "The learned potential PET-OMat, screening and relaxations of candidate slabs, 7 runs: from 7 s (at most 96 atoms) to 6.5 min (at most 137 atoms, 8 faces) on 16 vCPUs (Intel Xeon), summing to 17 min.", "r²SCAN+rVV10 relaxation in a fixed cell, 8 runs (4 k-points, spin-polarised, cell with vacuum): from 6.7 min (136 atoms, 7 steps) to 21 min (204 atoms, 6 steps) on 32 vCPUs (Intel Xeon), summing to 1.9 h.", "r²SCAN+rVV10 relaxation in a fixed cell, 2 runs (4 k-points, spin-polarised, cell with vacuum): 3.2 min (68 atoms, 6 steps) and 16 min (136 atoms, 5 steps) on 16 vCPUs (Intel Xeon).", "r²SCAN+rVV10 single point, 10 runs (spin-polarised): from 1.7 min (68 atoms, 20 k-points) to 26 min (136 atoms, 9 k-points, cell with vacuum) on 16 vCPUs (Intel Xeon), summing to 81 min.", "r²SCAN+rVV10 single point, 4 runs (204 atoms, spin-polarised, cell with vacuum): from 6.4 min (4 k-points) to 27 min (6 k-points) on 32 vCPUs (Intel Xeon), summing to 73 min.", "r²SCAN+rVV10 single point with band energies, 4 runs (204 atoms, bands at 14 k-points, spin-polarised, cell with vacuum): from 40 min (4 k-points) to 80 min (6 k-points) on 32 vCPUs (Intel Xeon), summing to 4.2 h.", "r²SCAN+rVV10 single point with band energies, 3 runs (spin-polarised): from 39 s (68 atoms, 4 k-points, bands at 1 k-point) to 44 min (136 atoms, 9 k-points, bands at 14 k-points, cell with vacuum) on 16 vCPUs, summing to 45 min.", "HSE06 single point with band energies (68 atoms, 4 k-points, bands at 3 k-points, spin-polarised): 4.0 min on 32 vCPUs (AMD EPYC).", "HSE06 single point (68 atoms, 4 k-points, spin-polarised, cell with vacuum): 43 min on 16 vCPUs (Intel Xeon).", "Together these used 291 vCPU-hours.", "These runs were for 5 cuts of its faces together."]}}